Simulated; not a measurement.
{"formula": "K3Er3ZrSe8", "space_group": "R-3m", "property": "effective masses", "method": {"name": "r²SCAN+rVV10 without spin–orbit coupling or phonons, as the bare bands' conductivity masses, averaged over each edge's carriers at 300 K", "program": "Our DFT code and BoltzTraP2 26.3.1", "known_error": "We have no test with 4f electrons in the core, and in our tests against HSE06 with spin–orbit coupling, r²SCAN's mean masses were 8% off for the electrons of 12 semiconductors and 13% off for the holes of nine, which were mostly too light."}, "notes": ["A carrier's mass is the harmonic mean over directions.", "The distance to the next band is the least at one k-point, among the states within 0.1 eV of the edge.", "Real 4f levels, which are left out, can lie within the gap, and then take the place of a band edge.", "Spin–orbit coupling splits a degenerate valence top, and can make the holes' density-of-states mass lighter.", "The remaining notes are on the crystal's structure and ground state.", "Er is calculated as trivalent, with its 4f electrons held in the core, so their moment and levels are left out. Its PAW file is pslibrary's, regenerated with an added f projector that was set by agreement with VASP.", "The gap in r²SCAN+rVV10 is typically 20 to 30% too narrow, by our tests."], "structure": {"cell": {"a": 8.092, "c": 23.028}, "sites": [["K", "9d", 0.5, 0, 0.5], ["Er", "9e", 0.5, 0, 0], ["Zr", "3a", 0, 0, 0], ["Se", "6c", 0, 0, 0.2648], ["Se", "18h", 0.1611, 0.8389, 0.0667]], "relaxed_in": "r²SCAN+rVV10", "starting_structure": "a calculated one from the Alexandria database"}, "values": {"electron_mass_mₑ": 0.85, "electron_masses_by_direction_mₑ": {"in the ab plane": 0.67, "along c": 1.7}, "electron_density_of_states_mass_mₑ": 0.83, "effective_density_of_conduction_states_at_300_K_per_cm3": 1.9e+19, "conduction_bottom_at": "Γ", "distance_to_the_next_conduction_band_eV": 0.08, "hole_mass_mₑ": 0.66, "hole_masses_by_direction_mₑ": {"in the ab plane": 0.45, "along c": 6.6}, "hole_density_of_states_mass_mₑ": 1.5, "effective_density_of_valence_states_at_300_K_per_cm3": 4.8e+19, "valence_top_at": "Γ", "distance_to_the_next_valence_band_eV": 0.0}, "ground_state": {"method": "r²SCAN+rVV10", "program": "our DFT code", "energy_above_hull_meV_per_atom": 6, "magnetic_order_without_4f_moments": "none"}, "notes_on_the_results": {"notes": ["Two bands meet at the valence top, to within 5 meV."]}, "run_times": {"this_property": ["Our DFT code, r²SCAN+rVV10 single point with band energies (15 atoms, 25 k-points, bands at 19 k-points): 29 s on 4 vCPUs (Intel Xeon).", "Our DFT code, r²SCAN+rVV10 single point with band energies, 5 runs (15 atoms, 25 k-points): from 28 s to 50 s (both of those: bands at 320 k-points) on 16 vCPUs (Intel Xeon), summing to 3.2 min.", "BoltzTraP2, band interpolation and Boltzmann transport (15 atoms, 6 bands, 452 irreducible k-points): 9 s on 4 vCPUs (AMD EPYC).", "Together these used 53 vCPU-minutes."]}}